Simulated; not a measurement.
{"material": "amorphous SiO₂/largely crystalline HfO₂ with an oxide layer of 75% Ho and 25% Ge", "family": "dipole layers between amorphous silica and largely crystalline hafnia", "design": {"dopant": "Ho", "codopant": "Ge", "share": 25}, "added_cations_1e14_per_cm2": {"Ge": 1.81, "Ho": 5.44}, "method": "Learned potentials made this structure. NEP89 quenched the two films, and PET-MAD relaxed them, and then, with every mass set to 25 u, melted the middle of the stack at 5000 K, held it at 3200 K for 4.5 ps, cooled it to 1400 K in 9 ps and then to 100 K, and relaxed it. r²SCAN in our DFT code at 500 eV (PAW, Γ point, dipole correction) then relaxed it for up to 12 steps, towards 0.12 eV/Å. Atoms tagged 0 stayed where the potentials put them, and those tagged 2 moved as one body. The undoped stacks' and crystalline oxides' values were calculated beforehand in our DFT code, with the same PAW files. A threshold shift is the vacuum step of a blank, which is the same stack with a layer of HfO₂, less this stack's. The learned potential is poor for open 4f shells, so it melted Y in place of Ho, and only the DFT relaxation tells the two apart. There Ho is trivalent, with its 4f electrons held in the core, so their levels are left out of the gap.", "check_against_measurements": "This method missed its check: for six elements, differences between mean shifts were 0.32 V off, where 0.25 was allowed and predicting no change gives 0.44. That supports a large change's direction, and not its size. The other quantities are unchecked. No measured shift was compared for Ge. No measured shift was compared for Ho.", "limits": "There is no silicon channel, gate metal or fixed charge, and the layer was put at the interface by hand. The potentials have no explicit long-range electrostatics. PET-MAD's energies favour large dipoles more than r²SCAN's do, so it probably exaggerates differences between layers. The slab's free faces can set its gap. The melt's height is fixed by an assumed volume for each oxide, which the added thickness mostly repeats.", "note": "This is one small glass. Its step scatters from glass to glass by 0.6 to 1.2 V, depending on the layer, so only the mean of many is a prediction. A state's shares are as our DFT code divides it among the atoms, and another division would give other shares.", "caution": "Some of these results are doubtful; see the notes after them.", "zero_of_the_shifts": "The blank only adds HfO₂ to HfO₂, which should shift nothing, yet its vacuum step lies 0.26 ± 0.05 V from that of the stack with no layer, for an unknown cause. So the zero of these shifts is unsure by about that much, and those from the blank were mostly more negative than the measured ones.", "threshold_shift_of_all_cells_V": {"mean": -0.332, "standard_error": 0.077, "cells": 127, "mean_from_the_stack_with_no_layer": -0.067}, "r2SCAN": {"vacuum_step_hafnia_less_silica_eV": -0.806, "slab_gap_eV": 4.237, "highest_filled_state_shares": {"Si": 0.0, "O": 0.95, "Hf": 0.04, "Ge": 0.0, "Ho": 0.01}, "lowest_empty_state_shares": {"Si": 0.0, "O": 0.49, "Hf": 0.32, "Ge": 0.17, "Ho": 0.01}, "threshold_shift_V": -0.155, "largest_force_left_eV_per_angstrom": 0.235, "dopants": {"Ge": {"effective_coordination_number": 4.42, "oxygen_bond_angstrom": 1.808, "share_of_its_oxygens_on_Si": 0.22, "share_of_its_oxygens_on_Hf": 0.78}, "Ho": {"effective_coordination_number": 5.54, "oxygen_bond_angstrom": 2.248, "share_of_its_oxygens_on_Si": 0.31, "share_of_its_oxygens_on_Hf": 0.73}}, "Si_O_Si_bridges": 45, "oxygens_on_one_Si": 7, "O_O_bonds": 0}, "structure_from_the_learned_potentials": {"cell_angstrom": [10.5, 10.5, 29.0], "elements": "Si O Si O O Si Si O Si O O O O Si O Si O O O O Si O Si O O Si Si Si O O O O Si O O Si O O O Si O O O Si O Si O O O O O O O Si Si O O O O O O O Si Si Si O Si O O Si O O Hf Hf Hf Hf Hf O O O Hf Hf O Hf Hf O O O O O O Hf O O O O O O Hf Hf O Hf O O O O O O Hf O O O Hf O Hf O Hf Hf O O O O O Hf O Hf O O O O O Hf Hf O Hf Hf O O O O O O O O O Ge O O Ho O O O Ge O O Ho Ho Ho O O O Ho O O Ho", "tags": "111100101001000000000101111000010101001010100010101100110001111111110011222122222111221121121212111112121112121222121121221212121221122121112122111111111111111111111", "positions_angstrom": [[7.349, 4.848, 8.937], [6.93, 3.14, 12.8], [1.132, 1.484, 12.622], [4.302, 2.71, 13.925], [0.617, 8.298, 5.653], [5.634, 7.336, 8.334], [6.857, 4.409, 11.806], [6.863, 6.361, 8.783], [10.026, 8.287, 11.386], [8.092, 10.269, 7.729], [0.619, 5.64, 5.789], [4.99, 7.774, 9.737], [3.835, 1.949, 5.163], [0.667, 4.243, 6.619], [4.625, 6.351, 7.508], [8.202, 0.136, 6.135], [4.425, 3.103, 7.404], [7.179, 9.641, 5.323], [0.771, 4.534, 8.217], [8.822, 2.155, 8.363], [4.677, 1.736, 8.242], [6.645, 4.068, 10.178], [8.435, 2.931, 6.996], [2.81, 8.839, 9.072], [5.622, 5.33, 12.241], [3.169, 9.503, 12.896], [3.016, 1.216, 10.724], [1.352, 7.004, 6.249], [7.817, 1.752, 6.012], [5.42, 7.312, 5.161], [9.778, 3.491, 6.296], [0.44, 8.805, 10.168], [3.579, 0.453, 5.806], [0.437, 5.737, 10.465], [2.006, 3.444, 6.186], [3.425, 7.786, 10.142], [9.753, 10.49, 5.654], [1.272, 7.04, 7.882], [3.242, 8.33, 11.652], [5.799, 8.831, 5.728], [1.761, 0.015, 12.872], [2.869, 7.014, 5.7], [2.193, 2.3, 11.656], [7.788, 0.97, 8.778], [6.238, 1.427, 8.566], [0.658, 9.84, 6.151], [8.902, 5.018, 9.297], [2.009, 0.063, 5.596], [0.6, 7.071, 15.282], [0.725, 9.852, 7.76], [8.069, 0.61, 10.327], [9.234, 9.486, 12.046], [3.978, 0.544, 7.384], [3.627, 3.347, 6.008], [1.327, 7.317, 13.804], [1.794, 0.526, 9.906], [5.976, 8.555, 7.32], [4.214, 4.76, 5.41], [7.401, 4.099, 7.52], [2.441, 8.407, 13.949], [0.32, 7.583, 12.588], [3.984, 1.963, 9.686], [9.318, 5.705, 10.678], [1.312, 5.875, 9.078], [8.747, 0.472, 11.8], [3.938, 0.288, 11.71], [1.418, 9.628, 9.189], [8.923, 7.266, 10.805], [4.566, 9.791, 5.245], [4.319, 6.324, 5.905], [10.069, 1.473, 12.005], [2.737, 6.303, 9.832], [6.776, 4.438, 22.307], [9.363, 2.685, 23.406], [4.113, 9.687, 23.398], [0.855, 2.272, 15.964], [9.365, 9.684, 23.403], [8.216, 0.938, 23.831], [5.366, 6.186, 21.822], [2.645, 6.187, 22.018], [1.529, 4.438, 22.309], [4.917, 6.15, 19.785], [3.954, 2.661, 17.944], [10.471, 2.681, 19.794], [9.362, 6.184, 23.405], [5.407, 4.441, 23.782], [1.161, 7.948, 20.145], [3.871, 5.984, 17.928], [0.156, 7.94, 23.772], [8.737, 9.857, 18.227], [4.446, 9.782, 13.948], [1.529, 7.938, 22.302], [9.144, 1.174, 19.704], [8.215, 4.438, 23.833], [6.53, 4.502, 16.582], [0.156, 4.433, 23.779], [9.288, 4.195, 19.287], [1.246, 0.927, 20.162], [5.24, 6.358, 16.456], [2.515, 0.872, 18.321], [1.082, 2.508, 18.104], [6.778, 7.933, 22.303], [2.33, 1.055, 16.309], [2.642, 2.69, 22.022], [6.52, 0.839, 20.213], [6.521, 4.422, 20.054], [6.327, 9.998, 18.107], [0.118, 2.68, 21.823], [5.159, 2.661, 19.672], [7.897, 6.184, 22.012], [6.524, 8.121, 20.115], [5.363, 2.696, 21.822], [6.779, 0.938, 22.304], [2.642, 9.688, 22.01], [10.391, 9.674, 19.674], [5.405, 0.939, 23.77], [5.144, 9.577, 16.149], [5.031, 9.696, 19.706], [8.216, 7.931, 23.831], [1.172, 4.431, 20.189], [7.892, 2.689, 22.017], [2.966, 7.941, 23.829], [9.197, 7.988, 19.818], [4.113, 2.689, 23.408], [3.951, 7.947, 19.712], [1.527, 0.937, 22.304], [1.195, 9.778, 18.17], [2.966, 0.936, 23.829], [4.4, 5.093, 15.202], [0.115, 9.689, 21.818], [5.406, 7.938, 23.774], [7.666, 8.053, 18.403], [7.565, 4.639, 18.29], [2.965, 4.441, 23.839], [4.114, 6.188, 23.408], [10.34, 6.255, 19.6], [5.365, 9.683, 21.815], [8.757, 6.316, 18.079], [6.904, 2.378, 18.261], [3.994, 4.352, 19.963], [0.122, 6.183, 21.825], [1.582, 4.219, 16.101], [0.156, 0.933, 23.777], [7.889, 9.685, 22.021], [8.48, 4.937, 11.858], [7.637, 0.766, 18.744], [5.798, 0.913, 15.514], [6.536, 8.07, 16.384], [5.045, 2.93, 15.998], [7.778, 0.802, 13.016], [1.78, 5.696, 13.652], [3.953, 7.906, 16.184], [0.635, 5.301, 15.098], [9.65, 4.576, 14.743], [6.297, 6.344, 18.331], [8.905, 2.722, 13.909], [5.571, 1.108, 13.258], [2.401, 4.421, 18.32], [3.974, 0.965, 19.884], [1.107, 6.215, 18.118], [9.476, 1.879, 15.815], [3.835, 4.645, 13.228], [3.888, 9.884, 17.836], [0.861, 2.404, 13.913], [2.487, 7.944, 17.945]]}, "structure_after_r2SCAN": {"cell_angstrom": [10.5, 10.5, 29.0], "elements": "Si O Si O O Si Si O Si O O O O Si O Si O O O O Si O Si O O Si Si Si O O O O Si O O Si O O O Si O O O Si O Si O O O O O O O Si Si O O O O O O O Si Si Si O Si O O Si O O Hf Hf Hf Hf Hf O O O Hf Hf O Hf Hf O O O O O O Hf O O O O O O Hf Hf O Hf O O O O O O Hf O O O Hf O Hf O Hf Hf O O O O O Hf O Hf O O O O O Hf Hf O Hf Hf O O O O O O O O O Ge O O Ho O O O Ge O O Ho Ho Ho O O O Ho O O Ho", "tags": "111100101001000000000101111000010101001010100010101100110001111111110011222122222111221121121212111112121112121222121121221212121221122121112122111111111111111111111", "positions_angstrom": [[7.362, 4.853, 8.928], [6.793, 3.374, 12.84], [1.005, 1.596, 12.514], [4.068, 3.044, 13.58], [0.617, 8.298, 5.653], [5.634, 7.336, 8.334], [6.827, 4.56, 11.76], [6.863, 6.361, 8.783], [9.876, 8.386, 11.371], [8.092, 10.269, 7.729], [0.619, 5.64, 5.789], [4.974, 7.818, 9.71], [3.835, 1.949, 5.163], [0.667, 4.243, 6.619], [4.625, 6.351, 7.508], [8.202, 0.136, 6.135], [4.425, 3.103, 7.404], [7.179, 9.641, 5.323], [0.771, 4.534, 8.217], [8.822, 2.155, 8.363], [4.677, 1.736, 8.242], [6.684, 4.062, 10.171], [8.435, 2.931, 6.996], [2.731, 8.828, 9.074], [5.643, 5.587, 12.014], [3.067, 9.659, 12.794], [2.931, 1.321, 10.66], [1.352, 7.004, 6.249], [7.817, 1.752, 6.012], [5.42, 7.312, 5.161], [9.778, 3.491, 6.296], [0.336, 8.957, 10.212], [3.579, 0.453, 5.806], [0.439, 5.796, 10.451], [2.006, 3.444, 6.186], [3.415, 7.815, 10.122], [9.753, 10.49, 5.654], [1.272, 7.04, 7.882], [3.245, 8.406, 11.61], [5.799, 8.831, 5.728], [1.635, 0.127, 12.743], [2.869, 7.014, 5.7], [2.032, 2.398, 11.504], [7.788, 0.97, 8.778], [6.238, 1.427, 8.566], [0.658, 9.84, 6.151], [8.912, 5.035, 9.291], [2.009, 0.063, 5.596], [0.615, 7.14, 15.217], [0.725, 9.852, 7.76], [8.014, 0.568, 10.299], [9.027, 9.513, 12.097], [3.978, 0.544, 7.384], [3.627, 3.347, 6.008], [1.234, 7.432, 13.706], [1.781, 0.596, 9.791], [5.976, 8.555, 7.32], [4.214, 4.76, 5.41], [7.401, 4.099, 7.52], [2.319, 8.542, 13.8], [0.154, 7.654, 12.558], [3.971, 2.029, 9.667], [9.322, 5.761, 10.651], [1.321, 5.878, 9.069], [8.6, 0.513, 11.8], [3.836, 0.398, 11.664], [1.37, 9.666, 9.2], [8.87, 7.31, 10.718], [4.566, 9.791, 5.245], [4.319, 6.324, 5.905], [9.93, 1.506, 11.93], [2.752, 6.299, 9.848], [6.283, 4.71, 22.117], [8.87, 2.956, 23.216], [3.62, 9.959, 23.208], [0.46, 2.542, 15.822], [8.872, 9.956, 23.213], [7.723, 1.21, 23.641], [4.874, 6.457, 21.632], [2.152, 6.458, 21.828], [1.036, 4.71, 22.12], [4.496, 6.42, 19.58], [3.519, 2.908, 17.827], [10.01, 2.951, 19.608], [8.869, 6.455, 23.215], [4.914, 4.712, 23.592], [0.709, 8.2, 19.934], [3.459, 6.213, 17.716], [-0.336, 8.211, 23.582], [8.305, 10.128, 18.055], [4.288, 9.982, 13.889], [1.036, 8.21, 22.112], [8.701, 1.433, 19.547], [7.722, 4.71, 23.644], [5.935, 4.701, 16.486], [-0.337, 4.705, 23.589], [8.827, 4.455, 19.102], [0.792, 1.206, 19.964], [4.847, 6.671, 16.259], [2.094, 1.136, 18.154], [0.626, 2.813, 17.907], [6.285, 8.204, 22.113], [1.979, 1.354, 16.138], [2.149, 2.961, 21.832], [6.069, 1.086, 20.03], [6.069, 4.719, 19.868], [5.896, 10.277, 17.934], [-0.375, 2.952, 21.634], [4.732, 2.915, 19.486], [7.404, 6.455, 21.822], [6.067, 8.382, 19.924], [4.87, 2.967, 21.632], [6.286, 1.209, 22.114], [2.149, 9.96, 21.82], [9.954, 9.936, 19.474], [4.912, 1.211, 23.58], [4.74, 9.881, 16.034], [4.578, 9.955, 19.528], [7.723, 8.202, 23.641], [0.704, 4.691, 20.015], [7.399, 2.961, 21.827], [2.473, 8.213, 23.639], [8.763, 8.237, 19.607], [3.62, 2.961, 23.218], [3.501, 8.196, 19.508], [1.034, 1.209, 22.114], [0.774, 10.028, 17.982], [2.473, 1.208, 23.639], [4.19, 5.536, 14.79], [-0.378, 9.96, 21.628], [4.914, 8.21, 23.585], [7.246, 8.306, 18.22], [7.099, 4.885, 18.106], [2.472, 4.712, 23.649], [3.621, 6.46, 23.218], [9.898, 6.484, 19.38], [4.872, 9.955, 21.625], [8.326, 6.56, 17.868], [6.529, 2.663, 18.146], [3.564, 4.626, 19.816], [-0.371, 6.454, 21.635], [1.846, 4.298, 15.944], [-0.337, 1.204, 23.588], [7.396, 9.956, 21.831], [8.503, 4.988, 11.861], [7.206, 1.033, 18.58], [5.276, 1.316, 15.436], [6.132, 8.361, 16.205], [4.345, 3.317, 15.758], [7.592, 1.003, 12.92], [1.679, 5.818, 13.471], [3.554, 8.216, 16.093], [0.809, 5.384, 15.05], [9.873, 4.436, 15.022], [5.89, 6.631, 18.136], [8.798, 2.887, 13.678], [5.381, 1.381, 13.266], [2.031, 4.65, 18.231], [3.531, 1.226, 19.737], [0.7, 6.406, 17.922], [9.16, 1.915, 15.493], [3.767, 4.975, 12.856], [3.443, 10.156, 17.702], [0.718, 2.553, 13.757], [2.056, 8.179, 17.789]]}, "notes_on_the_results": {"known_limit": "Where our DFT code holds a lanthanide's 4f shell in the core, it uses pslibrary's PAW files with an added f projector. That projector was set by agreement with VASP, so a repeat in VASP isn't wholly independent. "}, "run_times": ["melt and quench of 2 cells with the learned potential PET-MAD, 64 runs (165 atoms): 2,125 to 6,753 s each on 4 vCPUs (AMD EPYC, Intel Xeon).", "r²SCAN relaxation in our DFT code, 128 runs (165 atoms): 125 to 867 s each on 16 vCPUs (AMD EPYC, Intel Xeon).", "HSE06 single point in our DFT code, 4 runs (165 atoms): 452 to 1,089 s each on 16 vCPUs (AMD EPYC, Intel Xeon)."]}